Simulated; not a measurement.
{"formula": "ScWIr6", "space_group": "P4/mmm", "property": "optical response and colour of a metal", "method": {"name": "r²SCAN", "program": "dft", "known_error": "In our tests on 21 metals, its reflectance near 633 nm missed the measured one by 4 percentage points in the median, but by 19 to 28 in copper, TiN and AuAl₂, and in an earlier test by 38 in VN."}, "notes": ["The spectrum is that of independent particles, without local fields or spin–orbit coupling. The free electrons' damping isn't calculated, but taken as 0.1 eV. The transitions between bands are smeared by 0.1 eV, and their lifetimes, which would smooth peaks and dips, are left out.", "A reflectance is a flat surface's at normal incidence, and the colour is that of its mirror reflection in daylight. They and ε are means over polarisations. The film is free-standing and has that mean ε, and the sunlight is AM1.5G. The sphere is far smaller than the wavelength, and a value for a range is a mean over photon energy.", "The lowest plasmon is taken as the first energy at which ε₁ rises through zero with an ε₂ under 2, or under 5 if that zero is sharp. The strongest peak of energy loss can lie far higher. Over 8 eV ε₁ often grazes zero, so the plasmon can be many eV wide, and another zero could have counted. Its energy hasn't been tested against measurement."], "structure": {"cell": {"a": 5.503, "c": 3.885}, "sites": [["Sc", "1a", 0, 0, 0], ["W", "1c", 0.5, 0.5, 0], ["Ir", "2f", 0, 0.5, 0], ["Ir", "4k", 0.2569, 0.2569, 0.5]], "relaxed_in": "r²SCAN", "starting_structure": "a guess, made by putting other elements into another crystal's structure, and relaxing or resizing it with learned potentials"}, "values": {"unscreened_plasma_energy_of_free_electrons_eV": 5.38, "polarisation_of_plasmon_and_onset": "none, as they are those of the mean ε", "lowest_plasmon_eV": 13.68, "interband_onset_eV": null, "reflectance_percent": {"450 nm": 64, "550 nm": 63, "633 nm": 59, "650 nm": 58}, "permittivity_at_633_nm": {"ε1": 18, "ε2": 37}, "interband_ε2": {"0.5 eV": 44, "0.75 eV": 30, "1 eV": 35, "1.25 eV": 37, "1.5 eV": 28, "2 eV": 38, "3 eV": 29, "5 eV": 12}, "colour_CIELAB": {"L*": 83, "a*": -2, "b*": -2, "C*": 3}, "sunlight_absorbed_by_an_opaque_piece_percent": 38, "daylight_through_a_10_nm_film_percent": 9, "width_of_hyperbolic_range_eV": 0.0, "absorption_of_a_small_sphere_in_water_um2_per_um3": {"400 to 700 nm": 6.7, "700 to 1350 nm": 3.5}, "mean_interband_ε2_from_800_to_2500_nm": 34}, "ground_state": {"method": "r²SCAN", "program": "dft", "energy_above_hull_meV_per_atom": 0, "magnetic_order": "none"}, "notes_on_the_results": {"notes": ["The free electrons' plasma energy is 5.38 eV (5.4 across c and 5.3 along c). The mean ε₁ first rises through zero at 0.87 eV, but with an ε₂ of 35 that is too damped to count as a plasmon. The lowest zero that is sharp, or has little loss, is the plasmon at 13.68 eV.", "Up to 8 eV, the mean ε₂ of the transitions between bands has local peaks of 39 at 1.2 eV and 44 at 2.3 eV. It is already over 1 at 0.3 eV, the lowest energy that is looked at, so no onset is given. A clear window, in which it stays under 1 just above the plasmon, is looked for only where the plasmon lies under 5 eV.", "At 633 nm, depending on the polarisation, it reflects 60% across c and 57% along c, a contrast of 3 points.", "The absorption of a small sphere of it in water has no strong, clear peak between 0.5 and 5 eV, but rises to 38 μm² per μm³ by 5 eV. The sphere's plasmon needs ε₁ near −3.5 and a small ε₂.", "From 2.82 eV to 2.92 eV, ε₁ is negative for one polarisation and positive for another. But to count as hyperbolic it has to be larger in size than ε₂ in both, and no such range is 0.05 eV wide. Within that stretch it comes nearest at 2.88 eV, where ε is −6.3 + 29i across c and 0.41 + 34i along c."]}, "run_times": {"this_property": ["r²SCAN single point with independent-particle optics (8 atoms, 504 k-points, 252-point k-mesh for the optics, 143 bands, k·p interpolation between the k-points): 2.0 min on 4 vCPUs (AMD EPYC)."]}}